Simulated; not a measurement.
{"formula": "Cr4Mn", "space_group": "C2/m", "property": "magnetic ground state among collinear orders", "method": {"name": "r²SCAN", "program": "dft", "known_error": "On metals of V to Ni other than oxides and halides in our tests, it told rightly whether a magnet has a net moment or is an antiferromagnet in 82 of 96, made strong magnets' net moments 14% too large on average, and gave moments to 13 of 22 that have no magnetic order. Its competing phases and elements may have used any of our builds. Put on one zero, their energies agreed within 0.13 meV per atom in nine of ten, but about one magnetic run in fifty ended in another state."}, "notes": ["The moments are spins alone, and a site's is that within a sphere whose radius is about 0.4 of its atom's shortest bond.", "A label such as Cr1 counts that element's sites, in the structure's order.", "Another structure of this formula, one from Alexandria in space group I4/m, lies 13 meV per atom below the crystal.", "r²SCAN puts the magnetic metals Cr, Fe and Co too low in energy beside many of their compounds, so one that has been made can seem unstable, most of all where that element is among its competing phases.", "Plain r²SCAN's moments in the antiferromagnetic metals that we tested were about right where the measured ones are large, but 1 to 2 μB too high where those are about 2 μB or less. Plain r²SCAN also gives moments, small or large, to many metals that have no magnetic order.", "r²SCAN's large moments on Cr made several metals' volumes over 5% too large in our tests."], "caution": "Some of these results are doubtful; see the notes after them.", "values": {"magnetic_order": "antiferromagnetic", "kind_of_order_is_decided_in_this_method": true, "net_moment_μB_per_formula_unit": 0.0, "site_moments_μB": {"Cr1": [2.73, -2.73], "Cr2": [2.74, -2.74], "Mn": [3.47, -3.47]}, "list_of_orders": [{"order": "the ground state's order (spins opposed in all of the Cr1–Cr1 pairs at 2.57 Å, all of the Cr1–Cr2 pairs at 2.59 Å, all of the Cr2–Cr2 pairs at 2.60 Å and all of the Cr2–Mn pairs at 2.60 Å)", "energy_meV_per_magnetic_atom": -473}, {"order": "spins opposed in none of the Cr1–Cr1 pairs at 2.57 Å, all of the Cr1–Cr2 pairs at 2.59 Å, all of the Cr2–Cr2 pairs at 2.60 Å and none of the Cr2–Mn pairs at 2.60 Å", "energy_meV_per_magnetic_atom": -39}, {"order": "spins opposed in none of the Cr1–Cr1 pairs at 2.57 Å, all of the Cr1–Cr2 pairs at 2.59 Å, none of the Cr2–Cr2 pairs at 2.60 Å and all of the Cr2–Mn pairs at 2.60 Å", "energy_meV_per_magnetic_atom": -32}, {"order": "parallel spins on Mn with Cr2 opposed (0.3 μB on Cr)", "energy_meV_per_magnetic_atom": 0}]}, "structure": {"cell": {"a": 12.408, "b": 4.207, "c": 2.599, "beta": 96.67}, "sites": [["Cr", "4i", 0.2012, 0, 0.8061], ["Cr", "4i", 0.3998, 0, 0.5948], ["Mn", "2a", 0, 0, 0]], "relaxed_in": "r²SCAN", "starting_structure": "a calculated one from the Alexandria database"}, "ground_state": {"method": "r²SCAN", "program": "dft", "energy_above_hull_meV_per_atom": 48}, "notes_on_the_results": {"notes": ["By their coarse meshes of k-points, the list's energies can be several meV off.", "Spins are opposed in all of the Cr1–Cr1 pairs at 2.57 Å and in all of the Cr1–Cr2 pairs at 2.59 Å.", "This is the lowest state found from 47 collinear starts. The list's distances and energies, per Cr or Mn atom, are from rougher runs with fewer k-points, on one structure close to the final one. With the two compared states relaxed and with the full k-points, this state lies 247 meV per Cr or Mn atom below parallel spins. The list leaves out further states, from 0.0 up."]}}